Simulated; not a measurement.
{"material": "Pt₇Cu on AlGaN₂(000-1)", "family": "contacts to nitride semiconductors", "design": {"semiconductor": "AlGaN2", "face": "(000-1)", "contact": "Pt7Cu"}, "name": "Pt₇Cu on AlGaN₂(000-1)", "semiconductor": "AlGaN2", "semiconductor_face": "(000-1)", "contact": "Pt7Cu", "contact_structure": "relaxed from COD 9017665", "contact_space_group": "Fm-3m", "spin": "none, so any magnetic order is left out", "terminating_element": null, "segregated_element": null, "method": "Periodic cells of alternating semiconductor and contact, each with two interfaces and its own orientation of the contact, which takes the strain. The learned potential PET-MAD chose each cell's endings and arrangement. Our DFT code then relaxed all but the semiconductor's middle in r²SCAN (PAW, 480 eV). A barrier joins r²SCAN's Fermi level to the bulk's HSE06 band edges through the electrostatic potential in that middle, with spin–orbit coupling in the valence edge. It is the named face's, and the interface energy is the mean of that face's and the opposite one's. The interface energy is against the bulk semiconductor and the strained contact, whose strain energy is the learned potential's, at the chemical potentials given, which are in the middle of any range that is left free, and against the pure element for any added atoms. That with no reservoir has each cell at the potentials that favour it least, of those that the two crystals allow with the difference between the two mixed elements held as given. A relaxation has settled once its forces are under 0.12 eV/Å and the next step promises under 0.03 eV, or once they are under 0.35 eV/Å and two steps have gained under 0.03 eV.", "check_against_measurements": {"summary": "This method failed its comparison with measurements on such contacts. Against published electron barriers of 13 contacts on GaN and AlN, it was 1.16 eV off (root mean square), though studies of n-type and p-type layers differ by more than that among themselves. Within one study, the difference between two contacts was 1.00 eV off, which is worse than the 0.42 eV of predicting none. AlGaN₂, BN, most compounds and interface energies are unchecked. That comparison came before the search was made to favour stoichiometric faces, and a rerun of most of its cases was still worse than predicting none. The calculated gaps of GaN and AlN are 3.15 and 5.61 eV, against a measured 3.43 (Liu et al., MRS Proceedings) and 6.02 (Physical Review B 82, 075208, 2010). So these values are this method's, and aren't known to be a real contact's.", "properties": {}}, "notes": ["with one cell, the barrier is that of the arrangement found, and another search could give a different one", "across this face the ordered alloy is a stack of pure planes, and each face is tried with only three of its four endings, so which parent compound's layer the contact meets, and a surplus of up to a plane, needn't be a preference", "on this polar face the barrier is rough, as the potential's slope in the semiconductor's middle is followed in a straight line to the face", "every interface is clean and at 0 K; the search lets the outer 3 to 4 Å of each crystal mix, which for a reactive metal can take up most or all of the contact, as that may be only 11 Å thick", "the search is short and can miss the lowest arrangement, and the barriers have no image lowering or band bending", "the k-mesh is shifted to leave out the zone's centre, so states at a band's very edge aren't sampled; a negative barrier means that the Fermi level lies in the band, and its size is rough", "VASP supplied the band edges' small steps from the k-mesh to the true extrema, and the spin–orbit shift", "the two mixed elements' chemical potentials differ as the energies of formation of AlN and GaN do, or as nearly as the contact allows", "in choosing the cells, any more or less N than a stoichiometric face has was priced at whichever end of the semiconductor's range of chemical potentials favours it least", "AlGaN₂ is an ordered crystal, which stands for the alloy with equal parts", "the search could add or remove outer atoms, so the element that meets the contact needn't be the one that usually ends this face"], "electron_barrier_eV": 1.84, "hole_barrier_eV": 2.34, "hse06_band_gap_eV": 4.18, "interface_energy_J_per_m2": 0.64, "interface_energy_with_no_reservoir_J_per_m2": 1.31, "values_are": "means over the cells", "cells_without_a_result": 0, "barrier_standard_error_eV": 0.27, "barrier_standard_error_is": "from the 0.27 eV by which such a contact's cells usually scatter", "chemical_potentials_against_the_elements_eV": {"Al": -2.6, "Ga": -0.65, "N": -0.65, "Pt": -0.05, "Cu": -0.36}, "cells": [{"contact_face": "(111)", "contact_strains_percent": [-1.3, -1.3], "area_angstrom2": 25.7, "formula": "Al15Cu3Ga15N27Pt25", "electron_barrier_eV": 1.84, "hole_barrier_eV": 2.34, "interface_energy_J_per_m2": 0.64, "rough_electron_barrier_at_the_opposite_face_eV": 2.18, "k_mesh": [6, 6, 1], "largest_force_eV_per_angstrom": 0.088, "relaxation_settled": true, "thickest_mixed_layer_angstrom": 0.3, "contact_atoms": 28, "contact_atoms_over_3.6_angstrom_from_the_semiconductors": 18, "structure_from_the_learned_potential": {"lattice_angstrom": [[4.718, 2.724, 0.0], [-4.718, 2.724, 0.0], [0.389, -0.249, 41.385]], "species": ["Pt", "Pt", "Pt", "Cu", "Ga", "Pt", "Pt", "Pt", "Al", "Al", "Al", "N", "N", "N", "Ga", "Ga", "Ga", "N", "N", "N", "Al", "Al", "Al", "N", "N", "N", "Ga", "Ga", "Ga", "N", "N", "N", "Al", "Al", "Al", "N", "N", "N", "Ga", "Ga", "Ga", "N", "N", "N", "Al", "Al", "Al", "N", "N", "N", "Ga", "Ga", "Ga", "N", "N", "N", "Al", "Al", "Al", "N", "N", "N", "Pt", "Ga", "Ga", "Pt", "Pt", "Pt", "Pt", "Pt", "Cu", "Pt", "Pt", "Pt", "Pt", "Pt", "Pt", "Cu", "Pt", "Pt", "Pt", "Pt", "Pt", "Pt", "Pt"], "cartesian_positions_angstrom": [[3.21, 3.557, -15.311], [0.836, 2.206, -15.302], [-3.85, 2.208, -15.29], [-1.483, 3.588, -15.299], [-3.154, 3.62, -13.161], [-0.985, 2.379, -12.917], [1.583, 3.418, -12.899], [-0.619, 5.083, -12.878], [-1.537, 2.705, -10.511], [1.577, 2.765, -10.501], [-0.035, 5.423, -10.491], [1.572, 0.906, -9.995], [-1.57, 0.91, -9.866], [0.001, 3.627, -9.864], [1.574, 0.907, -7.969], [-1.572, 0.909, -7.914], [0.001, 3.63, -7.913], [0.011, 0.005, -7.279], [-1.584, 2.73, -7.278], [1.574, 2.711, -7.279], [-1.576, 2.726, -5.379], [0.006, 0.002, -5.38], [1.574, 2.718, -5.379], [-3.145, 3.631, -4.804], [-1.572, 0.907, -4.813], [0.0, 3.631, -4.813], [-3.145, 3.632, -2.846], [-1.573, 0.908, -2.846], [0.0, 3.632, -2.846], [-1.573, 2.724, -2.178], [0.0, 0.0, -2.178], [1.573, 2.724, -2.178], [-1.573, 2.724, -0.286], [0.0, 0.0, -0.286], [1.573, 2.724, -0.286], [-3.145, 3.632, 0.286], [-1.573, 0.908, 0.286], [0.0, 3.632, 0.286], [-3.145, 3.632, 2.252], [-1.573, 0.908, 2.252], [0.0, 3.632, 2.252], [-1.573, 2.724, 2.919], [0.0, 0.0, 2.919], [1.573, 2.724, 2.919], [-1.573, 2.725, 4.807], [0.003, 0.001, 4.81], [1.574, 2.722, 4.809], [-3.144, 3.631, 5.399], [-1.573, 0.909, 5.385], [-0.001, 3.63, 5.385], [-1.573, 0.911, 7.336], [-0.002, 3.63, 7.337], [-3.143, 3.632, 7.363], [-0.012, 5.441, 8.012], [1.573, 2.738, 8.017], [-1.563, 2.718, 8.034], [-4.708, 2.727, 9.893], [1.578, 2.717, 9.901], [-1.571, 2.721, 9.924], [-3.139, 3.626, 10.365], [0.002, 3.642, 10.511], [3.144, 3.621, 10.516], [1.187, 1.196, 12.381], [3.384, 3.444, 12.433], [0.221, 3.514, 12.432], [1.894, 3.346, 14.406], [-0.479, 4.7, 14.442], [-0.451, 1.969, 14.51], [-2.812, 3.305, 14.786], [0.435, 3.362, 16.852], [0.379, 0.627, 16.883], [-1.921, 1.984, 16.902], [2.795, 2.002, 16.898], [-1.149, 3.339, 19.199], [1.207, 4.7, 19.185], [1.205, 1.977, 19.187], [3.567, 3.336, 19.176], [1.995, 3.331, 21.47], [-0.372, 1.967, 21.469], [-0.368, 4.694, 21.472], [-2.73, 3.333, 21.488], [0.436, 0.607, 23.774], [2.799, 1.965, 23.768], [-1.924, 1.964, 23.775], [0.441, 3.328, 23.744]]}, "structure_relaxed_in_r2scan": {"lattice_angstrom": [[4.718, 2.724, 0.0], [-4.718, 2.724, 0.0], [0.363, -0.231, 41.371]], "species": ["Pt", "Pt", "Pt", "Cu", "Ga", "Pt", "Pt", "Pt", "Al", "Al", "Al", "N", "N", "N", "Ga", "Ga", "Ga", "N", "N", "N", "Al", "Al", "Al", "N", "N", "N", "Ga", "Ga", "Ga", "N", "N", "N", "Al", "Al", "Al", "N", "N", "N", "Ga", "Ga", "Ga", "N", "N", "N", "Al", "Al", "Al", "N", "N", "N", "Ga", "Ga", "Ga", "N", "N", "N", "Al", "Al", "Al", "N", "N", "N", "Pt", "Ga", "Ga", "Pt", "Pt", "Pt", "Pt", "Pt", "Cu", "Pt", "Pt", "Pt", "Pt", "Pt", "Pt", "Cu", "Pt", "Pt", "Pt", "Pt", "Pt", "Pt", "Pt"], "cartesian_positions_angstrom": [[3.181, 3.555, -15.284], [0.802, 2.197, -15.3], [-3.876, 2.2, -15.278], [-1.522, 3.586, -15.358], [-3.161, 3.613, -13.173], [-1.001, 2.391, -12.942], [1.575, 3.408, -12.926], [-0.624, 5.093, -12.887], [-1.532, 2.707, -10.515], [1.58, 2.769, -10.507], [-0.034, 5.422, -10.49], [1.576, 0.909, -9.995], [-1.568, 0.913, -9.864], [0.005, 3.628, -9.86], [1.576, 0.909, -7.978], [-1.57, 0.911, -7.918], [0.003, 3.63, -7.916], [0.014, 0.007, -7.277], [-1.582, 2.732, -7.274], [1.577, 2.711, -7.276], [-1.576, 2.727, -5.381], [0.007, 0.003, -5.382], [1.575, 2.719, -5.381], [-3.144, 3.632, -4.801], [-1.571, 0.908, -4.811], [0.002, 3.632, -4.811], [-3.145, 3.632, -2.846], [-1.573, 0.908, -2.846], [0.0, 3.632, -2.846], [-1.573, 2.724, -2.178], [0.0, 0.0, -2.178], [1.573, 2.724, -2.178], [-1.573, 2.724, -0.286], [0.0, 0.0, -0.286], [1.573, 2.724, -0.286], [-3.145, 3.632, 0.286], [-1.573, 0.908, 0.286], [0.0, 3.632, 0.286], [-3.145, 3.632, 2.252], [-1.573, 0.908, 2.252], [0.0, 3.632, 2.252], [-1.573, 2.724, 2.919], [0.0, 0.0, 2.919], [1.573, 2.724, 2.919], [-1.569, 2.724, 4.808], [0.007, -0.001, 4.811], [1.578, 2.72, 4.81], [-3.138, 3.63, 5.399], [-1.567, 0.908, 5.382], [0.005, 3.629, 5.383], [-1.561, 0.908, 7.334], [0.01, 3.626, 7.336], [-3.131, 3.628, 7.367], [-0.0, 5.436, 8.003], [1.587, 2.737, 8.008], [-1.548, 2.712, 8.027], [-4.691, 2.722, 9.89], [1.596, 2.71, 9.9], [-1.554, 2.716, 9.925], [-3.124, 3.623, 10.343], [0.02, 3.638, 10.504], [3.165, 3.617, 10.517], [1.222, 1.187, 12.381], [3.433, 3.42, 12.438], [0.27, 3.506, 12.425], [1.883, 3.351, 14.399], [-0.5, 4.696, 14.433], [-0.484, 1.986, 14.496], [-2.851, 3.315, 14.802], [0.433, 3.364, 16.849], [0.39, 0.637, 16.928], [-1.919, 1.977, 16.909], [2.798, 2.01, 16.902], [-1.159, 3.345, 19.181], [1.194, 4.703, 19.189], [1.192, 1.986, 19.188], [3.552, 3.341, 19.191], [1.958, 3.337, 21.473], [-0.408, 1.973, 21.475], [-0.4, 4.702, 21.482], [-2.761, 3.339, 21.472], [0.388, 0.615, 23.782], [2.747, 1.971, 23.763], [-1.975, 1.972, 23.769], [0.397, 3.339, 23.749]]}}], "notes_on_the_results": {"notes": ["the search could add or remove atoms at the chemical potentials given, as if from a reservoir, and the interface energy includes what that gained; had the two crystals been their only source, with pure elements left over or the alloy's proportions shifted, the same cells would give 1.31 J/m², or less if those elements reacted in turn"]}, "run_times": ["structure search with the learned potential PET-MAD (85 atoms): 414 s on 16 vCPUs (AMD EPYC).", "r²SCAN relaxation in our DFT code (85 atoms): 180 s on 16 vCPUs (AMD EPYC).", "r²SCAN single point in our DFT code (85 atoms): 460 s on 16 vCPUs (AMD EPYC)."]}